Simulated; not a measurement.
{"formula": "Ba3AlF9", "space_group": "Pnma", "property": "point defect", "of": {"defect": "interstitial Ba"}, "method": {"name": "HSE06 supercell at one k-point, with the atoms held where r²SCAN left them after a search in PBEsol, and corrected for its size", "program": "VASP 6.6.1, with our DFT code for the band gap and the permittivities, and pydefect 0.10.1 for the correction"}, "notes": ["Charges from +2 to −4 were calculated, in a supercell of 104 atoms whose images lie 11.1 Å apart. There, at one mean-value k-point, away from Γ, VASP relaxed 21 defect structures with PBEsol, and then, with r²SCAN, the best at each charge that the defect held. A relaxation stops, often at its first step in the second functional, once it is predicted to gain under 4 meV more in the first or 8 meV in the second, and that gain is counted. One that runs out of steps may have up to 50 meV left. The size correction (after Kumagai and Oba) uses a static permittivity of 8 to 55 by axis.", "Each charge's spin was chosen at a k-point that splits degenerate levels, and in PBEsol unless another came close there, so a higher one may be the true one. Only its likeliest places were calculated, so a lower one may have been missed. Only the nearest neighbours are listed, so longer bonds may be left out.", "The remaining notes are on the crystal's structure and ground state.", "The gap of a halide in r²SCAN is typically 25 to 35% too narrow, by our tests."], "caution": "Some of these results are doubtful; see the notes after them.", "structure": {"cell": {"a": 10.072, "b": 5.543, "c": 14.835}, "sites": [["Ba", "4c", 0.053, 0.25, 0.1015], ["Ba", "4c", 0.1699, 0.25, 0.5429], ["Ba", "4c", 0.2653, 0.25, 0.8202], ["Al", "4c", 0.4788, 0.25, 0.1682], ["F", "4c", 0.1381, 0.25, 0.275], ["F", "4c", 0.3281, 0.25, 0.1011], ["F", "4c", 0.3601, 0.25, 0.6523], ["F", "8d", 0.0458, 0.0179, 0.4071], ["F", "8d", 0.0812, 0.5192, 0.7413], ["F", "8d", 0.1491, 0.0032, 0.9567]], "relaxed_in": "r²SCAN", "starting_structure": "a measured one from the Crystallography Open Database"}, "values": {"host_band_gap_eV": 8.95, "stable_charges": [2, 1], "further_charges_may_be_stable": true, "transition_levels": [{"charges": "+2/+1", "above_valence_band_eV": 7.43, "below_conduction_band_eV": 1.51}]}, "ground_state": {"method": "r²SCAN", "program": "our DFT code", "energy_above_hull_meV_per_atom": 8, "magnetic_order": "none"}, "notes_on_the_results": {"notes": ["VASP then ran HSE06 on seven of the defect's structures and on the perfect cell, with the atoms held. Those are the states that were stable in r²SCAN or might become so, and the hybrid hasn't tested any other charge. The valence-band top is the perfect cell's highest level, moved by r²SCAN's step from its k-point to the true top, and the gap of 8.9 eV is HSE06's by our DFT code.", "The study in r²SCAN has these doubts. A charge more negative than 0 would be unusual for this defect, and isn't counted. Whether a charge more negative than +1 is stable isn't known, since that turns on an energy that this method can't give. The hybrid ran only on its structures, so a level beside a charge of −1 isn't settled here either.", "At a charge of 0 it was run only without spin, between two states that have spin. So a lower state there may have been missed, and the level that skips it isn't settled.", "As the Fermi level rises through the gap, the defect's charge seems to go from +2 to +1, then −1, then −3, then −4. (+2/+1) lies 7.43 eV above the valence-band top and 1.51 eV below the conduction-band bottom. (+1/−1) isn't settled, and came out 7.87 eV above the valence-band top and 1.08 eV below the conduction-band bottom. It takes more than one electron at once, but there the charge 0 lies 0.04 eV higher, so near that a negative U isn't shown. (−1/−3) isn't settled, and came out 8.44 eV above the valence-band top and 0.51 eV below the conduction-band bottom. It takes more than one electron at once (negative U), and there the charge −2 lies 0.10 eV higher. (−3/−4) isn't settled, and came out 8.81 eV above the valence-band top and 0.13 eV below the conduction-band bottom.", "Counting from the valence-band top, the study from r²SCAN's energies, in the same gap, has (+2/+1) at 7.30 eV; (+1/−1) at 7.82 eV; (−1/−3) at 8.40 eV; (−3/−4) at 8.67 eV. Not all of that study's levels are settled.", "At a charge of +2, it has 10 F at 2.57 to 2.83 Å, and 3 F atoms have moved 1.5 to 1.8 Å away from it. At a charge of +1, with one unpaired electron and 81% of the atoms' spin on three Ba, it has 10 F at 2.59 to 2.93 Å, and 3 F atoms have moved 1.5 to 1.7 Å away from it. At a charge of −1, with one unpaired electron and 47% of the atoms' spin on two Ba, it has 8 F at 2.61 to 2.87 Å, and 4 F atoms have moved 1.6 to 1.9 Å away from it. At a charge of −3, with three unpaired electrons and 64% of the atoms' spin on four Ba, it has 5 F at 2.57 to 2.94 Å, and 2 F atoms have moved 1.5 to 1.8 Å off their sites. At a charge of −4, with two unpaired electrons and 35% of the atoms' spin on one Ba, it has 5 F at 2.64 to 3.08 Å, and 2 F atoms have moved 1.5 to 1.8 Å off their sites.", "At a charge of −4 at least one starting structure didn't settle, or rearranged the whole cell, and is left out. That near the conduction-band bottom, and at so high a charge, (−3/−4) may not lie in the gap at all, given the error of the correction for the cell's size. At a charge of −1 or −3 or −4 the defect has more electrons than its kind usually holds. The extra electrons may be trapped on the host's atoms beside it, and no run shows whether they would be lower if trapped far away.", "In r²SCAN another spin lay about as low at a charge of −3. The hybrid wasn't run with that spin, so such a charge may be more stable than it seems here.", "HSE06 often makes so wide a gap too narrow, by a few tenths of an eV or, in the widest, by over 2 eV, so levels may lie further from one edge or both than is given, and one just inside the true gap may be missed."], "on_the_method": {"known_error": "This sort of defect wasn't checked systematically, but donors' levels deeper than 0.1 eV were 0.3 eV from measured ones on average, and anion vacancies' 0.5 eV."}}, "run_times": {"this_property": ["Our DFT code, r²SCAN single point (52 atoms, 12 k-points): 26 s on 4 vCPUs (AMD EPYC).", "Our DFT code, HSE06 single point (52 atoms, 8 k-points): 2.5 min on 32 vCPUs (AMD EPYC).", "Our DFT code, r²SCAN single point with band energies (52 atoms, 30 k-points, bands at 4 k-points): 21 s on 16 vCPUs (AMD EPYC).", "Our DFT code, r²SCAN DFPT Γ-point phonons, permittivity and Born charges with their ground state (52 atoms, 12 k-points, further k-points of its own for the field's response): 3.6 min on 16 vCPUs (AMD EPYC).", "pydefect, finite-size charge corrections, 30 runs: 2 to 4 s each on 4 vCPUs, summing to 91 s.", "Its runs, timed or not, include those on the perfect crystal, and the semilocal search for the defect's structures."]}}